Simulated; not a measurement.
{"formula": "Ag2NiO2", "space_group": "R-3m", "property": "core-level binding energy in X-ray photoemission", "of": {"line": "Ag 3d5/2"}, "method": {"name": "r²SCAN+U (U = 2.4 eV on Ni) without the valence electrons' spin–orbit coupling, with a core electron lifted to the Fermi level on one atom in a supercell of 160 atoms, and the valence electrons relaxed (ΔSCF)", "program": "dft", "known_error": "We have set no line with a U against a measurement. Without one, r²SCAN's own energies in crystals with a gap were usually too high, by up to 1.3 eV for a 1s line and 3.8 for others."}, "notes": ["The spins were started in the crystal's antiferromagnetic order.", "The energies are the calculation's own, with no measured line to set their scale. In the supercell, the DFT code's search for a lower state of the electrons was off. Satellites, vibrations and surfaces are left out.", "The remaining notes are on the crystal's structure and ground state.", "r²SCAN+U can choose the wrong magnetic order, or give one to a crystal that really has none."], "caution": "Some of these results are doubtful; see the notes after them.", "structure": {"cell": {"a": 2.967, "c": 23.437}, "sites": [["Ag", "6c", 0, 0, 0.2146], ["Ni", "3a", 0, 0, 0], ["O", "6c", 0, 0, 0.3788]], "relaxed_in": "r²SCAN+U (U = 2.4 eV on Ni)", "starting_structure": "a measured one from the Crystallography Open Database"}, "values": {"binding_energy_from_the_fermi_level_eV": 367.64, "counted_from": "the Fermi level"}, "ground_state": {"method": "r²SCAN+U", "program": "dft", "energy_above_hull_meV_per_atom": 32, "magnetic_order": "antiferromagnetic"}, "notes_on_the_results": {"notes": ["A magnetic oxide or halide that has no gap here may be a false metal, whose orbitals can rearrange throughout the supercell once the hole lowers the symmetry, and so make the hole too cheap. A cell of 40 atoms gives the same cost within 0.1 eV, which shows no sign of such a rearrangement. It doesn't tell whether the real crystal has a gap.", "The remaining notes are on the crystal's structure and ground state.", "The crystal comes out as a metal with its U, which suits insulators: a U favours moments, and an order of charges or orbitals that would open a gap can be missed."]}, "run_times": {"this_property": ["r²SCAN+U single point, 2 runs (10 atoms, spin-polarised): 11 s (256 k-points) and 14 s (192 k-points) on 4 vCPUs (AMD EPYC).", "r²SCAN+U ΔSCF core-level binding energy from a ground state and a core-hole run, 2 runs (spin-polarised): 3.8 min (40 atoms, 48 k-points) and 87 min (160 atoms, 16 k-points) on 16 vCPUs (AMD EPYC).", "r²SCAN single point (10 atoms, 256 k-points, spin-polarised): 30 s on 4 vCPUs (AMD EPYC).", "r²SCAN ΔSCF core-level binding energy from a ground state and a core-hole run (160 atoms, 16 k-points, spin-polarised): 39 min on 16 vCPUs (AMD EPYC).", "Together these used 35 vCPU-hours."]}}